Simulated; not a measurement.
{"formula": "Sn5PTe4", "space_group": "Imm2", "property": "electric field gradients and quadrupole couplings", "method": {"name": "r²SCAN+rVV10", "program": "dft", "known_error": "In our tests on 74 crystals, 83 quadrupole couplings of various elements lay typically 10% from the measured ones, and within 25% four times in five, though small ones can be far off."}, "notes": ["The gradients are for atoms at rest. Vzz is the tensor's principal value of largest size. A site's number counts its element's sites in the structure's order.", "Spin–orbit coupling is left out, which can move the gradients at and beside Sn and Te. In our tests it moved some heavy elements' by next to nothing, and Bi's in Bi₂Se₃ by over half."], "caution": "Some of these results are doubtful; see the notes after them.", "structure": {"cell": {"a": 4.296, "b": 31.013, "c": 4.489}, "sites": [["Sn", "2a", 0, 0, 0], ["Sn", "4d", 0, 0.2017, 0.0894], ["Sn", "4d", 0, 0.413, 0.0739], ["P", "2b", 0, 0.5, 0.1174], ["Te", "4d", 0, 0.0992, 0.1032], ["Te", "4d", 0, 0.3019, 0.1003]], "relaxed_in": "r²SCAN+rVV10", "starting_structure": "a calculated one from the Alexandria database"}, "values": {"sites": {"Sn1": {"Vzz_1e21_V_per_m2": 9.17, "asymmetry": 0.0}, "Sn2": {"Vzz_1e21_V_per_m2": 0.72, "asymmetry": 0.06}, "Sn3": {"Vzz_1e21_V_per_m2": -4.07, "asymmetry": 0.1}, "P": {"Vzz_1e21_V_per_m2": 1.08, "asymmetry": 0.89, "Vzz_axis": "along b (towards a neighbouring Sn)"}, "Te1": {"Vzz_1e21_V_per_m2": 4.72, "asymmetry": 0.58}, "Te2": {"Vzz_1e21_V_per_m2": 8.13, "asymmetry": 0.95}}}, "ground_state": {"method": "r²SCAN+rVV10", "program": "dft", "energy_above_hull_meV_per_atom": 59, "magnetic_order": "none"}, "notes_on_the_results": {"notes": ["At P, a coarser mesh of k-points changes the gradient by 15%.", "By Löwdin's projections, P's p orbital along the axis of Vzz holds 1.19 electrons, and the two across it 1.27 each on average. These counts move charge from anions to cations, so they compare only between sites with like neighbours, and to about 0.03 electron. In our tests an imbalance of under 0.2 electron followed the gradient poorly.", "At Sn1, Sn2, Sn3, Te1 and Te2, a coarser mesh of k-points may change the gradient by up to a quarter, or by 0.04 × 10²¹ V/m² where it is small.", "Where the asymmetry is near 1, Vzz's sign and axis say little."]}, "run_times": {"this_property": ["r²SCAN+rVV10 single point with electric field gradients, 2 runs (10 atoms): 31 s (675 k-points) and 60 s (1,323 k-points) on 16 vCPUs (AMD EPYC).", "r²SCAN+rVV10 single point (10 atoms, 288 k-points): 26 s on 16 vCPUs (AMD EPYC).", "Together these used 31 vCPU-minutes."]}}